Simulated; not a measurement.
{"formula": "ZrTe3", "space_group": "Cmcm", "property": "plasma frequency and Fermi velocity", "method": {"name": "r²SCAN+rVV10", "program": "The DFT code and BoltzTraP2 26.3.1", "known_error": "In our tests on 28 metals, its plasma frequencies missed the measured ones by 13% in the median and were mostly too high, most of all in the magnets Fe and FeSn, at 1.7 and 2.6 times the measured."}, "notes": ["BoltzTraP2 interpolated the bands from 1074 irreducible k-points. The sums over the Fermi surface are at 300 K, without spin–orbit coupling. The plasma frequency is Drude's, unscreened. All electrons are taken to have one mean free path λ, which isn't calculated. Correlations that make electrons heavier are left out."], "values": {"plasma_frequency_eV": 3.3, "rms_fermi_velocity_1e5_m_per_s": 6.89, "resistivity_times_mean_free_path_1e-16_ohm_m2": 35.1, "lowest_plasma_frequency_eV": 0.78, "highest_plasma_frequency_eV": 5.14, "resistivity_times_mean_free_path_along_best_axis_1e-16_ohm_m2": 16.8, "resistivity_times_mean_free_path_along_worst_axis_1e-16_ohm_m2": 349}, "structure": {"cell": {"a": 5.906, "b": 20.543, "c": 3.951}, "sites": [["Zr", "4c", 0, 0.168, 0.25], ["Te", "4c", 0, 0.7236, 0.25], ["Te", "8g", 0.2385, 0.9144, 0.25]], "relaxed_in": "r²SCAN+rVV10", "starting_structure": "a calculated one from the Alexandria database"}, "ground_state": {"method": "r²SCAN+rVV10", "program": "dft", "energy_above_hull_meV_per_atom": 5, "magnetic_order": "none"}, "notes_on_the_results": {"notes": ["The plasma frequency is 5.14 eV along a, 2.37 along c and 0.78 along b, with a root mean square of 3.30.", "The resistivity times λ is 16.8 × 10⁻¹⁶ Ω m² along a, 43.0 along c and 349 along b, with a harmonic mean of 35.1.", "The remaining notes are on the crystal's structure and ground state.", "The crystal lies 5 meV per atom above another structure of this formula, a measured one (COD 1559502) in space group P2_1/m."]}, "run_times": {"this_property": ["r²SCAN+rVV10 single point with band energies, 7 runs (8 atoms, 192 k-points): from 8 s (bands at 68 k-points) to 29 s (bands at 1,074 k-points) on 16 vCPUs (AMD EPYC), summing to 1.7 min.", "BoltzTraP2, band interpolation and Boltzmann transport, 4 runs (8 atoms, 7 bands): from 4 s (68 irreducible k-points) to 9 s (1,074 irreducible k-points) on 4 vCPUs (AMD EPYC), summing to 23 s.", "Together these used 28 vCPU-minutes."]}}